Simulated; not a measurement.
{"material": "amorphous Ti₁O₁.₂₂N₀.₅₂ on Ge", "family": "amorphous insulators on silicon, germanium and other cubic channels", "design": {"channel": "Ge", "host": "Ti", "guest": null, "share": 0.5, "nitrogen": 0.3}, "what": "one periodic stack of amorphous Ti₁O₁.₂₂N₀.₅₂ and Ge(001), with two interfaces", "formula": "Ti49Ge88N30O69", "method": "A stack is periodic, with two abrupt interfaces on Ge(001), and has no native oxide, interlayer, hydrogen or fixed charge. The insulator has just enough extra anions to take the electrons of the faces' cut bonds. The insulator was melted and quenched between the faces by the learned potential PET-MAD, with every mass set to 25 u, under restraints that keep the channel whole, its back bonds free of anions, the anions apart and the film unpolarised. Then r²SCAN relaxed it for up to about eight steps at one k-point, with the channel's inner planes held, and lined up the two sides by the potentials at their atoms. The insulator's edges are medians over 6 cells of the glass alone, which PET-MAD quenched and r²SCAN relaxed. They are from PBE0 with 1/ε∞ of exact exchange, in one snapshot of PET-MAD's zero-point and 300 K vibrations. The channel's edges are HSE06's at r²SCAN's lattice, with the valence edge raised as spin–orbit coupling raises r²SCAN's. The code is our DFT code, but for the channel's lattice and spin–orbit shift and the glass's ε∞, which are VASP's.", "check_against_measurements": {"summary": "This method failed its check, against internal photoemission from one group on 12 channels and photoemission from seven groups on silicon. Between channels, a change in the insulator's conduction edge over the channel's valence edge was 0.68 eV off (root mean square), where 0.5 was allowed and predicting no change gives 0.70. A change of insulator was 0.69 eV off for electrons, against 0.64, and 0.87 for holes, against 0.92. Without silica, both were about twice as far off as predicting no change. Against internal photoemission, the conduction edges of insulators other than silica lay 0.5 eV too low on silicon, on average, and 0.5 eV too high on germanium. Barriers for holes were 0.7 eV too high on average, and Al₂O₃'s and HfO₂'s on silicon 0.9 to 2.3 eV too high. Nine of the alloy channels weren't compared, SiGe among them. The channel's gap, which the barrier for electrons subtracts, is unchecked, as are the density, the permittivity and the bonds.", "properties": {}}, "caveats": ["The potential feels no long-range field, and it sets where the ions near the interface end up, and so the interface's dipole. Melting eight pairs again in r²SCAN moved their mean barriers by up to 0.7 eV, and the standard errors leave that out.", "A stack has a gap if r²SCAN gives it over 0.3 eV at its one k-point. The others are averaged in, and the mean is unsound if they are the majority.", "By our own rule, a cell is partly crystallised if its cations' strongest Bragg peak is over half a perfect crystal's. Glassy ones have 0.15 to 0.4 of it, and some lie between.", "The hybrid's gaps of these glasses can miss those of real films by about 2 eV either way. Silica's is 9.9 eV against a measured 8.9 (Afanas'ev and Stesmans, 2000)."], "this_stack": {"electron_barrier_ev": 0.649, "hole_barrier_ev": 1.82, "r2scan_gap_at_one_k_point_ev": 0.728}, "mean_of_all_stacks": {"electron_barrier_ev": 0.799, "hole_barrier_ev": 1.669, "percent_with_a_gap": 90.0}, "partly_crystallised": false, "strongest_bragg_peak_of_the_cations": 0.291, "mean_atom_of_the_channel_faces": {"bonds_to_insulator_anions": 2.0, "bonds_to_insulator_cations": 0.062, "bonds_along_the_face": 0.0, "share_with_under_four_bonds": 0.0}, "largest_force_left_ev_angstrom": 0.097, "quench_ps": 13.8, "structure_from_learned_potential": {"lattice_angstrom": [[11.361, 0.0, 0.0], [0.0, 11.361, 0.0], [0.0, 0.0, 31.023]], "sites_fractional": [["Ge", 0.023, 0.0159, 0.4532], ["Ge", 0.2468, 0.2049, 0.4673], ["Ge", 0.0314, 0.5193, 0.4527], ["Ge", 0.2361, 0.7408, 0.4593], ["Ge", 0.5276, 0.0162, 0.4636], ["Ge", 0.7307, 0.2341, 0.4635], ["Ge", 0.5167, 0.5232, 0.4559], ["Ge", 0.8318, 0.7955, 0.4605], ["Ge", 0.146, 0.3644, 0.4169], ["Ge", 0.3818, 0.1127, 0.4139], ["Ge", 0.1354, 0.8799, 0.4094], ["Ge", 0.3827, 0.6393, 0.4117], ["Ge", 0.6279, 0.3755, 0.4147], ["Ge", 0.8783, 0.1354, 0.4139], ["Ge", 0.6486, 0.8767, 0.4198], ["Ge", 0.89, 0.6328, 0.4103], ["Ge", 0.006, 0.2578, 0.3684], ["Ge", 0.2572, 0.0025, 0.3651], ["Ge", 0.0076, 0.7567, 0.3644], ["Ge", 0.2576, 0.5018, 0.3685], ["Ge", 0.5004, 0.2503, 0.3686], ["Ge", 0.7548, 0.0047, 0.3682], ["Ge", 0.5117, 0.7619, 0.3686], ["Ge", 0.7526, 0.5035, 0.3685], ["Ge", 0.125, 0.125, 0.3204], ["Ge", 0.375, 0.375, 0.3204], ["Ge", 0.125, 0.625, 0.3204], ["Ge", 0.375, 0.875, 0.3204], ["Ge", 0.625, 0.125, 0.3204], ["Ge", 0.875, 0.375, 0.3204], ["Ge", 0.625, 0.625, 0.3204], ["Ge", 0.875, 0.875, 0.3204], ["Ge", 0.0, 0.0, 0.2746], ["Ge", 0.25, 0.25, 0.2746], ["Ge", 0.0, 0.5, 0.2746], ["Ge", 0.25, 0.75, 0.2746], ["Ge", 0.5, 0.0, 0.2746], ["Ge", 0.75, 0.25, 0.2746], ["Ge", 0.5, 0.5, 0.2746], ["Ge", 0.75, 0.75, 0.2746], ["Ge", 0.125, 0.375, 0.2289], ["Ge", 0.375, 0.125, 0.2289], ["Ge", 0.125, 0.875, 0.2289], ["Ge", 0.375, 0.625, 0.2289], ["Ge", 0.625, 0.375, 0.2289], ["Ge", 0.875, 0.125, 0.2289], ["Ge", 0.625, 0.875, 0.2289], ["Ge", 0.875, 0.625, 0.2289], ["Ge", 0.0, 0.25, 0.1831], ["Ge", 0.25, 0.0, 0.1831], ["Ge", 0.0, 0.75, 0.1831], ["Ge", 0.25, 0.5, 0.1831], ["Ge", 0.5, 0.25, 0.1831], ["Ge", 0.75, 0.0, 0.1831], ["Ge", 0.5, 0.75, 0.1831], ["Ge", 0.75, 0.5, 0.1831], ["Ge", 0.125, 0.125, 0.1373], ["Ge", 0.375, 0.375, 0.1373], ["Ge", 0.125, 0.625, 0.1373], ["Ge", 0.375, 0.875, 0.1373], ["Ge", 0.625, 0.125, 0.1373], ["Ge", 0.875, 0.375, 0.1373], ["Ge", 0.625, 0.625, 0.1373], ["Ge", 0.875, 0.875, 0.1373], ["Ge", 0.9917, 0.0095, 0.092], ["Ge", 0.2463, 0.2501, 0.089], ["Ge", 0.9972, 0.5069, 0.0904], ["Ge", 0.2409, 0.7556, 0.092], ["Ge", 0.495, 0.9987, 0.0918], ["Ge", 0.7471, 0.2532, 0.09], ["Ge", 0.5075, 0.4922, 0.0911], ["Ge", 0.7447, 0.7486, 0.0904], ["Ge", 0.1169, 0.3783, 0.0447], ["Ge", 0.3668, 0.1135, 0.0441], ["Ge", 0.0981, 0.8769, 0.0469], ["Ge", 0.3785, 0.6249, 0.0538], ["Ge", 0.6251, 0.3689, 0.0395], ["Ge", 0.8681, 0.129, 0.0434], ["Ge", 0.6098, 0.867, 0.0456], ["Ge", 0.8722, 0.6329, 0.0429], ["Ge", 0.9758, 0.2751, 0.9969], ["Ge", 0.2442, 0.969, 0.0005], ["Ge", 0.9368, 0.8004, 0.9939], ["Ge", 0.2601, 0.5054, 0.0084], ["Ge", 0.5202, 0.2027, 0.9985], ["Ge", 0.7379, 0.9912, 0.0037], ["Ge", 0.4666, 0.7507, 0.9981], ["Ge", 0.771, 0.4896, 0.9968], ["O", 0.9764, 0.1797, 0.6994], ["Ti", 0.7194, 0.8471, 0.8131], ["N", 0.2197, 0.7272, 0.7762], ["Ti", 0.7233, 0.3414, 0.7753], ["O", 0.6601, 0.7202, 0.5873], ["O", 0.6413, 0.1389, 0.5741], ["N", 0.4275, 0.4104, 0.8818], ["O", 0.698, 0.0395, 0.9008], ["O", 0.6065, 0.3886, 0.7278], ["O", 0.8984, 0.9746, 0.6943], ["Ti", 0.0505, 0.0484, 0.7255], ["Ti", 0.5377, 0.6173, 0.8158], ["Ti", 0.1886, 0.3217, 0.7065], ["O", 0.5959, 0.4314, 0.8061], ["O", 0.2021, 0.6318, 0.7019], ["O", 0.0259, 0.7424, 0.9518], ["N", 0.3143, 0.4046, 0.7263], ["O", 0.2976, 0.0568, 0.8125], ["O", 0.6433, 0.9382, 0.6175], ["N", 0.9353, 0.9064, 0.483], ["Ti", 0.3131, 0.0958, 0.7077], ["Ti", 0.1534, 0.3925, 0.5966], ["Ti", 0.1634, 0.1491, 0.8033], ["Ti", 0.8214, 0.1539, 0.6874], ["O", 0.7385, 0.951, 0.5416], ["O", 0.2157, 0.6049, 0.9683], ["O", 0.793, 0.2699, 0.516], ["N", 0.7486, 0.7836, 0.8737], ["Ti", 0.1653, 0.7006, 0.8307], ["Ti", 0.0869, 0.2405, 0.8943], ["O", 0.8228, 0.3331, 0.6782], ["O", 0.6419, 0.5206, 0.6482], ["Ti", 0.8918, 0.9142, 0.5448], ["O", 0.0781, 0.6871, 0.5806], ["O", 0.4434, 0.1398, 0.5943], ["O", 0.5054, 0.7372, 0.6569], ["Ti", 0.2897, 0.3877, 0.8444], ["Ti", 0.5642, 0.3309, 0.8558], ["Ti", 0.3879, 0.8483, 0.6532], ["Ti", 0.6167, 0.0735, 0.7408], ["N", 0.821, 0.8918, 0.9684], ["O", 0.2323, 0.5023, 0.5565], ["O", 0.9747, 0.9399, 0.904], ["O", 0.0352, 0.7565, 0.6735], ["O", 0.0851, 0.8566, 0.8354], ["O", 0.9139, 0.5511, 0.6506], ["O", 0.9431, 0.2877, 0.8777], ["Ti", 0.5107, 0.182, 0.5355], ["Ti", 0.1866, 0.7553, 0.95], ["Ti", 0.6926, 0.6544, 0.5305], ["Ti", 0.1816, 0.6484, 0.5368], ["O", 0.8312, 0.3141, 0.5943], ["Ti", 0.6611, 0.3725, 0.6723], ["O", 0.84, 0.8311, 0.7732], ["N", 0.5304, 0.1516, 0.8592], ["O", 0.0397, 0.8718, 0.746], ["O", 0.6057, 0.5802, 0.8689], ["Ti", 0.6485, 0.6805, 0.6448], ["O", 0.3678, 0.4151, 0.9835], ["O", 0.1331, 0.0981, 0.872], ["Ti", 0.4342, 0.1335, 0.805], ["Ti", 0.6975, 0.0905, 0.8394], ["O", 0.6394, 0.7133, 0.7913], ["N", 0.3948, 0.2985, 0.8072], ["O", 0.0028, 0.4308, 0.5777], ["O", 0.4367, 0.8602, 0.5879], ["O", 0.8224, 0.1027, 0.6289], ["O", 0.3434, 0.8212, 0.7083], ["O", 0.9282, 0.0846, 0.5497], ["O", 0.4284, 0.0067, 0.6632], ["N", 0.7676, 0.7738, 0.6776], ["O", 0.8737, 0.3818, 0.9764], ["Ti", 0.8647, 0.4092, 0.5405], ["N", 0.852, 0.4228, 0.7953], ["Ti", 0.7866, 0.9183, 0.6488], ["N", 0.9338, 0.628, 0.7331], ["O", 0.2523, 0.0416, 0.5721], ["N", 0.4702, 0.9878, 0.5193], ["O", 0.8465, 0.5272, 0.8777], ["O", 0.1493, 0.2931, 0.8308], ["Ti", 0.7321, 0.6237, 0.8972], ["O", 0.229, 0.8336, 0.6288], ["O", 0.6783, 0.0207, 0.6896], ["O", 0.2393, 0.5301, 0.8221], ["Ti", 0.1256, 0.9421, 0.8922], ["N", 0.4617, 0.1287, 0.7435], ["O", 0.1912, 0.9782, 0.7041], ["O", 0.0267, 0.6227, 0.8222], ["N", 0.7217, 0.2477, 0.824], ["O", 0.5251, 0.3379, 0.5487], ["O", 0.0695, 0.9229, 0.564], ["O", 0.4765, 0.7168, 0.9423], ["O", 0.0905, 0.4647, 0.7426], ["Ti", 0.7978, 0.1665, 0.5746], ["O", 0.7623, 0.5176, 0.5536], ["O", 0.317, 0.3449, 0.5983], ["Ti", 0.5659, 0.0892, 0.6334], ["Ti", 0.4559, 0.4012, 0.7585], ["Ti", 0.8159, 0.9177, 0.8982], ["Ti", 0.2927, 0.1844, 0.6077], ["Ti", 0.1001, 0.0828, 0.5506], ["O", 0.6211, 0.0825, 0.9784], ["O", 0.7392, 0.189, 0.741], ["N", 0.6224, 0.9941, 0.7956], ["N", 0.2339, 0.769, 0.8917], ["O", 0.4131, 0.5001, 0.4976], ["N", 0.341, 0.2474, 0.513], ["N", 0.2757, 0.78, 0.5163], ["O", 0.6449, 0.5822, 0.4803], ["Ti", 0.3694, 0.3426, 0.931], ["Ti", 0.0744, 0.8142, 0.6138], ["O", 0.4515, 0.9446, 0.9045], ["N", 0.6106, 0.2263, 0.658], ["N", 0.8291, 0.9757, 0.837], ["O", 0.897, 0.865, 0.6064], ["N", 0.1285, 0.1008, 0.4899], ["Ti", 0.1899, 0.7948, 0.7214], ["Ti", 0.5919, 0.8826, 0.558], ["O", 0.7206, 0.5826, 0.9557], ["N", 0.4265, 0.5592, 0.7718], ["N", 0.1819, 0.9478, 0.9481], ["O", 0.1301, 0.2256, 0.5842], ["N", 0.1908, 0.181, 0.7434], ["O", 0.2225, 0.3363, 0.9041], ["Ti", 0.9002, 0.7869, 0.716], ["Ti", 0.8226, 0.3759, 0.859], ["Ti", 0.9726, 0.5277, 0.7792], ["O", 0.5819, 0.7754, 0.5167], ["O", 0.3237, 0.8257, 0.9924], ["Ti", 0.9313, 0.405, 0.6366], ["N", 0.096, 0.4095, 0.655], ["Ti", 0.5373, 0.0769, 0.9133], ["O", 0.6839, 0.3573, 0.893], ["Ti", 0.0439, 0.5784, 0.6909], ["Ti", 0.3764, 0.3907, 0.5387], ["Ti", 0.34, 0.915, 0.5471], ["O", 0.9442, 0.4525, 0.4928], ["Ti", 0.4068, 0.7903, 0.8951], ["N", 0.1261, 0.6272, 0.4803], ["Ti", 0.2664, 0.5614, 0.7571], ["O", 0.8241, 0.7406, 0.516], ["N", 0.4564, 0.2053, 0.9444], ["N", 0.2707, 0.205, 0.6664], ["Ti", 0.9678, 0.9226, 0.8023], ["N", 0.6016, 0.1525, 0.4824], ["O", 0.4441, 0.731, 0.8442], ["O", 0.0523, 0.2184, 0.9519], ["N", 0.0226, 0.0705, 0.7857]]}, "structure_after_r2scan": {"lattice_angstrom": [[11.361, 0.0, 0.0], [0.0, 11.361, 0.0], [0.0, 0.0, 31.023]], "sites_fractional": [["Ge", 0.0187, 0.0109, 0.4519], ["Ge", 0.2425, 0.2008, 0.4657], ["Ge", 0.0286, 0.5158, 0.4516], ["Ge", 0.2342, 0.7375, 0.4571], ["Ge", 0.5242, 0.0132, 0.461], ["Ge", 0.7272, 0.2313, 0.4616], ["Ge", 0.5127, 0.5192, 0.4547], ["Ge", 0.8285, 0.7903, 0.4588], ["Ge", 0.1433, 0.3621, 0.4169], ["Ge", 0.3783, 0.1098, 0.413], ["Ge", 0.1327, 0.8775, 0.4087], ["Ge", 0.382, 0.6376, 0.4109], ["Ge", 0.6248, 0.3733, 0.4141], ["Ge", 0.8763, 0.1332, 0.4136], ["Ge", 0.6481, 0.8752, 0.4195], ["Ge", 0.8879, 0.6285, 0.4098], ["Ge", 0.0044, 0.256, 0.3678], ["Ge", 0.2547, 0.9998, 0.3639], ["Ge", 0.005, 0.7538, 0.3638], ["Ge", 0.2561, 0.5, 0.3681], ["Ge", 0.4985, 0.2479, 0.3676], ["Ge", 0.7537, 0.0033, 0.3675], ["Ge", 0.5112, 0.7611, 0.3678], ["Ge", 0.75, 0.5015, 0.3676], ["Ge", 0.125, 0.125, 0.3204], ["Ge", 0.375, 0.375, 0.3204], ["Ge", 0.125, 0.625, 0.3204], ["Ge", 0.375, 0.875, 0.3204], ["Ge", 0.625, 0.125, 0.3204], ["Ge", 0.875, 0.375, 0.3204], ["Ge", 0.625, 0.625, 0.3204], ["Ge", 0.875, 0.875, 0.3204], ["Ge", 0.0, 0.0, 0.2746], ["Ge", 0.25, 0.25, 0.2746], ["Ge", 0.0, 0.5, 0.2746], ["Ge", 0.25, 0.75, 0.2746], ["Ge", 0.5, 0.0, 0.2746], ["Ge", 0.75, 0.25, 0.2746], ["Ge", 0.5, 0.5, 0.2746], ["Ge", 0.75, 0.75, 0.2746], ["Ge", 0.125, 0.375, 0.2289], ["Ge", 0.375, 0.125, 0.2289], ["Ge", 0.125, 0.875, 0.2289], ["Ge", 0.375, 0.625, 0.2289], ["Ge", 0.625, 0.375, 0.2289], ["Ge", 0.875, 0.125, 0.2289], ["Ge", 0.625, 0.875, 0.2289], ["Ge", 0.875, 0.625, 0.2289], ["Ge", 0.0, 0.25, 0.1831], ["Ge", 0.25, 0.0, 0.1831], ["Ge", 0.0, 0.75, 0.1831], ["Ge", 0.25, 0.5, 0.1831], ["Ge", 0.5, 0.25, 0.1831], ["Ge", 0.75, 0.0, 0.1831], ["Ge", 0.5, 0.75, 0.1831], ["Ge", 0.75, 0.5, 0.1831], ["Ge", 0.125, 0.125, 0.1373], ["Ge", 0.375, 0.375, 0.1373], ["Ge", 0.125, 0.625, 0.1373], ["Ge", 0.375, 0.875, 0.1373], ["Ge", 0.625, 0.125, 0.1373], ["Ge", 0.875, 0.375, 0.1373], ["Ge", 0.625, 0.625, 0.1373], ["Ge", 0.875, 0.875, 0.1373], ["Ge", 0.9923, 0.009, 0.0921], ["Ge", 0.247, 0.25, 0.0888], ["Ge", 0.9973, 0.5074, 0.0904], ["Ge", 0.2419, 0.7548, 0.0919], ["Ge", 0.4934, 0.9987, 0.0912], ["Ge", 0.7466, 0.2535, 0.09], ["Ge", 0.5073, 0.4918, 0.091], ["Ge", 0.7426, 0.7491, 0.0908], ["Ge", 0.117, 0.3787, 0.0439], ["Ge", 0.3664, 0.1134, 0.0421], ["Ge", 0.0995, 0.8753, 0.0469], ["Ge", 0.3784, 0.6238, 0.0527], ["Ge", 0.6237, 0.3671, 0.0384], ["Ge", 0.867, 0.1285, 0.0434], ["Ge", 0.6092, 0.8674, 0.0447], ["Ge", 0.8691, 0.6332, 0.0435], ["Ge", 0.9735, 0.2754, 0.9973], ["Ge", 0.2399, 0.9675, 0.9989], ["Ge", 0.9376, 0.7988, 0.9951], ["Ge", 0.2616, 0.5034, 0.0072], ["Ge", 0.522, 0.1988, 0.9967], ["Ge", 0.7388, 0.9907, 0.0031], ["Ge", 0.4635, 0.7514, 0.9973], ["Ge", 0.7702, 0.4882, 0.9972], ["O", 0.9544, 0.1642, 0.6948], ["Ti", 0.7185, 0.8384, 0.8124], ["N", 0.2174, 0.7182, 0.774], ["Ti", 0.7217, 0.3352, 0.774], ["O", 0.6534, 0.7178, 0.5858], ["O", 0.6379, 0.1319, 0.5715], ["N", 0.4223, 0.405, 0.8795], ["O", 0.6946, 0.0318, 0.8984], ["O", 0.6014, 0.3838, 0.7258], ["O", 0.9021, 0.9446, 0.6896], ["Ti", 0.033, 0.0371, 0.7198], ["Ti", 0.5329, 0.6144, 0.8163], ["Ti", 0.1889, 0.3207, 0.7048], ["O", 0.5944, 0.4231, 0.805], ["O", 0.2022, 0.6268, 0.7005], ["O", 0.0271, 0.7274, 0.9563], ["N", 0.316, 0.4023, 0.7237], ["O", 0.2841, 0.0582, 0.8138], ["O", 0.6372, 0.9331, 0.616], ["N", 0.9328, 0.8996, 0.4814], ["Ti", 0.3016, 0.0883, 0.7061], ["Ti", 0.1513, 0.3882, 0.5943], ["Ti", 0.1502, 0.1453, 0.8001], ["Ti", 0.795, 0.1638, 0.6821], ["O", 0.7348, 0.9441, 0.5396], ["O", 0.2259, 0.6007, 0.9651], ["O", 0.7887, 0.2658, 0.5143], ["N", 0.7394, 0.7777, 0.8737], ["Ti", 0.1607, 0.6984, 0.8293], ["Ti", 0.0798, 0.2332, 0.894], ["O", 0.8133, 0.3378, 0.6774], ["O", 0.6313, 0.5185, 0.6449], ["Ti", 0.8876, 0.9056, 0.5425], ["O", 0.0732, 0.682, 0.5774], ["O", 0.4417, 0.1366, 0.5926], ["O", 0.4952, 0.7345, 0.6559], ["Ti", 0.2831, 0.3802, 0.8425], ["Ti", 0.5579, 0.326, 0.8549], ["Ti", 0.3801, 0.8474, 0.6512], ["Ti", 0.6111, 0.0606, 0.7398], ["N", 0.8269, 0.8946, 0.9677], ["O", 0.2277, 0.4954, 0.5538], ["O", 0.9766, 0.8914, 0.8996], ["O", 0.0332, 0.7451, 0.6714], ["O", 0.0959, 0.8569, 0.8301], ["O", 0.9116, 0.546, 0.6488], ["O", 0.9401, 0.2912, 0.8777], ["Ti", 0.5102, 0.1785, 0.5333], ["Ti", 0.1845, 0.751, 0.9504], ["Ti", 0.6898, 0.6482, 0.5294], ["Ti", 0.1793, 0.6444, 0.5344], ["O", 0.8341, 0.3037, 0.5926], ["Ti", 0.6532, 0.3743, 0.67], ["O", 0.8387, 0.8234, 0.772], ["N", 0.5298, 0.1476, 0.8559], ["O", 0.0373, 0.8613, 0.7444], ["O", 0.5948, 0.5716, 0.8692], ["Ti", 0.6383, 0.6788, 0.643], ["O", 0.3651, 0.4082, 0.9819], ["O", 0.106, 0.0891, 0.8701], ["Ti", 0.4224, 0.1309, 0.804], ["Ti", 0.699, 0.0835, 0.8377], ["O", 0.6375, 0.7058, 0.7909], ["N", 0.3894, 0.2951, 0.8048], ["O", 0.9999, 0.4279, 0.5766], ["O", 0.4324, 0.8564, 0.5856], ["O", 0.8151, 0.0899, 0.6265], ["O", 0.3334, 0.8298, 0.7072], ["O", 0.9245, 0.077, 0.5472], ["O", 0.4238, 0.0046, 0.6603], ["N", 0.7599, 0.765, 0.6757], ["O", 0.8738, 0.383, 0.9762], ["Ti", 0.8604, 0.405, 0.5392], ["N", 0.8511, 0.4188, 0.7931], ["Ti", 0.785, 0.9095, 0.6465], ["N", 0.934, 0.6191, 0.7313], ["O", 0.2494, 0.0377, 0.5707], ["N", 0.4657, 0.9835, 0.5166], ["O", 0.8369, 0.5266, 0.8745], ["O", 0.1418, 0.2863, 0.829], ["Ti", 0.7234, 0.618, 0.8967], ["O", 0.2249, 0.8254, 0.6264], ["O", 0.6771, 0.0174, 0.6874], ["O", 0.2291, 0.5225, 0.8202], ["Ti", 0.1238, 0.9325, 0.8904], ["N", 0.4543, 0.1128, 0.7435], ["O", 0.1744, 0.9787, 0.6972], ["O", 0.0198, 0.626, 0.8207], ["N", 0.7278, 0.2399, 0.8217], ["O", 0.5219, 0.334, 0.5464], ["O", 0.0659, 0.9184, 0.5626], ["O", 0.4782, 0.7182, 0.9413], ["O", 0.0927, 0.4582, 0.7409], ["Ti", 0.7959, 0.1583, 0.5722], ["O", 0.7601, 0.5136, 0.5547], ["O", 0.3151, 0.3413, 0.5969], ["Ti", 0.5646, 0.0829, 0.6305], ["Ti", 0.4544, 0.3985, 0.7576], ["Ti", 0.8164, 0.9068, 0.8972], ["Ti", 0.2913, 0.1806, 0.6059], ["Ti", 0.0975, 0.0786, 0.5489], ["O", 0.6228, 0.0802, 0.9763], ["O", 0.7255, 0.1836, 0.7386], ["N", 0.6287, 0.983, 0.7937], ["N", 0.2298, 0.7653, 0.891], ["O", 0.4059, 0.4956, 0.4954], ["N", 0.336, 0.2418, 0.5121], ["N", 0.2726, 0.7764, 0.5146], ["O", 0.6422, 0.5727, 0.4802], ["Ti", 0.3668, 0.3366, 0.9296], ["Ti", 0.0695, 0.8077, 0.6112], ["O", 0.4448, 0.9439, 0.9024], ["N", 0.6194, 0.2217, 0.6549], ["N", 0.8311, 0.9669, 0.8373], ["O", 0.892, 0.8536, 0.6034], ["N", 0.1242, 0.0962, 0.4885], ["Ti", 0.1828, 0.7872, 0.7191], ["Ti", 0.5879, 0.8761, 0.5561], ["O", 0.7203, 0.5796, 0.9551], ["N", 0.4231, 0.5534, 0.7721], ["N", 0.1743, 0.9455, 0.9467], ["O", 0.1277, 0.222, 0.5817], ["N", 0.1869, 0.1801, 0.741], ["O", 0.2218, 0.3215, 0.9019], ["Ti", 0.8935, 0.7797, 0.7144], ["Ti", 0.818, 0.3732, 0.8574], ["Ti", 0.9744, 0.5229, 0.778], ["O", 0.5783, 0.7686, 0.515], ["O", 0.3221, 0.8262, 0.9893], ["Ti", 0.9304, 0.4007, 0.6345], ["N", 0.0936, 0.404, 0.6533], ["Ti", 0.5362, 0.074, 0.9104], ["O", 0.6797, 0.3494, 0.891], ["Ti", 0.0414, 0.574, 0.6884], ["Ti", 0.3724, 0.3856, 0.5368], ["Ti", 0.3367, 0.9121, 0.5446], ["O", 0.9397, 0.4526, 0.4923], ["Ti", 0.4035, 0.7885, 0.8944], ["N", 0.1239, 0.625, 0.4783], ["Ti", 0.2615, 0.5564, 0.7563], ["O", 0.8208, 0.7336, 0.5143], ["N", 0.4591, 0.2032, 0.9421], ["N", 0.2697, 0.2012, 0.6649], ["Ti", 0.9674, 0.9161, 0.8007], ["N", 0.5975, 0.1499, 0.4801], ["O", 0.4397, 0.7305, 0.8429], ["O", 0.0468, 0.2161, 0.9516], ["N", 0.0114, 0.0636, 0.7806]]}, "definitions": "The barrier for holes is the channel's valence edge less the insulator's, and that for electrons is the insulator's conduction edge less the channel's. By our own rule, the glass's valence edge passes over one filled level for every 20 anions, which in oxides usually puts it 0.2 to 0.7 eV under the highest, and with nitrogen can put it further. Its conduction edge passes over up to as many empty levels that are spread over fewer than ten atoms.", "run_times": ["r²SCAN and HSE06 on the channel's crystal in our DFT code (8 atoms): 44 s on 16 vCPUs (Intel Xeon).", "melt, quench and vibrations of the glass with PET-MAD, 6 runs (107 atoms): 1,959 to 2,448 s each on 4 vCPUs (AMD EPYC).", "r²SCAN relaxation of the glass in our DFT code, 6 runs (107 atoms): 174 to 356 s each on 16 vCPUs (AMD EPYC).", "levels of the glass in our DFT code, once with HSE06 and twice with dielectric-dependent PBE0, 6 runs (107 atoms): 289 to 565 s each on 16 vCPUs (AMD EPYC).", "melt and quench of the insulator on the channel with PET-MAD, 10 runs (236 atoms): 527 to 1,369 s each on 16 vCPUs (AMD EPYC, Intel Xeon).", "r²SCAN relaxation of the stack in our DFT code, 10 runs (236 atoms): 321 to 758 s each on 16 vCPUs (AMD EPYC, Intel Xeon)."]}